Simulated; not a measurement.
{"formula": "Ga3AlN4", "space_group": "P-43m", "property": "relaxed structure and formation energy", "method": {"name": "r²SCAN", "program": "dft", "known_error": "On compounds other than oxides and halides in our tests, it missed measured formation enthalpies by 0.06 eV per atom and volumes by 1.6% on average. Its competing phases and elements may have used one too. Put on one zero, their energies agreed within 0.13 meV per atom in nine of ten, but about one magnetic run in fifty ended in another state."}, "notes": ["A learned potential took the relaxation's first steps, and DFT finished it. No distortion of lower symmetry was looked for, except any that an order of spins or orbitals brings, so the crystal may be unstable against one.", "The hull is built from a list of measured and predicted phases of these elements, in the same method. Most of those were relaxed by a learned potential and then loosely by DFT, which in a few left the potential's cell as it was.", "The formation energy is relative to α-Ga, fcc Al and N₂ molecules.", "The relaxed crystal is itself among the listed phases, one from the Materials Project.", "The gap in r²SCAN is typically 20 to 30% too narrow, by our tests."], "structure": {"cell": {"a": 4.466}, "sites": [["Ga", "3c", 0, 0.5, 0.5], ["Al", "1a", 0, 0, 0], ["N", "4e", 0.2447, 0.2447, 0.2447]], "relaxed_in": "r²SCAN", "before_relaxation": {"source": "a calculated one from the Open Quantum Materials Database", "space_group": "P-43m", "cell": {"a": 4.478}, "sites": [["Ga", "3c", 0, 0.5, 0.5], ["Al", "1a", 0, 0, 0], ["N", "4e", 0.2444, 0.2444, 0.2444]]}}, "values": {"formation_energy_eV_per_atom": -0.886, "energy_above_hull_meV_per_atom": 12, "cohesive_energy_eV_per_atom": 4.79, "band_gap_eV": 2.82, "gap_is_direct": true, "least_direct_gap_eV": 2.82, "density_g_per_cm3": 5.45, "volume_Å3_per_atom": 11.13, "magnetic_order": "none", "dimensions_of_bonding": 3, "is_polar": false, "nearest_neighbours_Å": {"Al–N": 1.89, "Ga–N": 1.95}, "neighbours": {"Ga": "4 N at 1.95 Å [GaN₄ tetrahedron]", "Al": "4 N at 1.89 Å [AlN₄ tetrahedron]", "N": "1 Al at 1.89 Å and 3 Ga at 1.95 Å"}, "shortest_distances_of_other_pairs_Å": {"Ga–Ga": 3.16, "Ga–Al": 3.16}, "lowest_mixture_of_other_formulas": [{"formula": "GaN", "space_group": "P6_3mc", "share_of_atoms": 0.75, "formation_energy_eV_per_atom": -0.653, "structure_is_from": "the Materials Project"}, {"formula": "AlN", "space_group": "P6_3mc", "share_of_atoms": 0.25, "formation_energy_eV_per_atom": -1.631, "structure_is_from": "the Materials Project"}], "energy_above_that_mixture_meV_per_atom": 12}, "measured": ["Measured on AlGa3N4 (alloy, P63mc): band gap 3.95 eV (film, 106 nm, 300 K, spectroscopic ellipsometry).", "Measured on Al0.25Ga0.75N (alloy, amorphous): optical gap 4.1 eV (film, from transmission cutoff near 300 nm, UV-visible transmission)."], "notes_on_the_results": {"notes": ["Through its 4 N, Ga shares corners with 8 Ga (Ga–N–Ga 108°) and 4 Al. Through its 4 N, Al shares corners with 12 Ga.", "Another structure of this formula, one from the Materials Project in space group Pm, lies 8 meV per atom below the crystal. That structure has a formation energy of −0.894 eV per atom and 11.1 Å³ per atom, and is listed with 8 atoms in its primitive cell. On its own mesh of k-points, that structure's gap is 2.9 eV in r²SCAN.", "No moments survive from a start with parallel spins.", "The band gap is direct, at Γ."]}, "run_times": {"relaxation_and_ground_state": ["The learned potential PET-MAD, first guess at the structure, which DFT may not use (8 atoms): 15 s on 4 vCPUs (AMD EPYC).", "r²SCAN single point, 2 runs (8 atoms): 5 s (500 k-points) and 7 s (5×5×5 k-mesh, spin-polarised) on 4 vCPUs (AMD EPYC).", "r²SCAN relaxation (8 atoms, 5×5×5 k-mesh, 4 steps): 7 s on 4 vCPUs (AMD EPYC).", "r²SCAN single point with band energies, 2 runs (8 atoms, 5×5×5 k-mesh): 5 s (bands at 3 k-points) and 7 s (bands at 51 k-points) on 4 vCPUs (AMD EPYC).", "Together these used 3.1 vCPU-minutes."]}}